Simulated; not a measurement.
{"material": "amorphous Ti₀.₈P₀.₂O₂.₁ on Ge", "family": "amorphous insulators on silicon, germanium and other cubic channels", "design": {"channel": "Ge", "host": "Ti", "guest": "P", "share": 0.2, "nitrogen": 0}, "what": "one periodic stack of amorphous Ti₀.₈P₀.₂O₂.₁ and Ge(001), with two interfaces", "formula": "Ti32Ge88O100P8", "method": "A stack is periodic, with two abrupt interfaces on Ge(001), and has no native oxide, interlayer, hydrogen or fixed charge. The insulator has just enough extra anions to take the electrons of the faces' cut bonds. The insulator was melted and quenched between the faces by the learned potential PET-MAD, with every mass set to 25 u, under restraints that keep the channel whole, its back bonds free of anions, the anions apart and the film unpolarised. Then r²SCAN relaxed it for up to about eight steps at one k-point, with the channel's inner planes held, and lined up the two sides by the potentials at their atoms. The insulator's edges are medians over 6 cells of the glass alone, which PET-MAD quenched and r²SCAN relaxed. They are from PBE0 with 1/ε∞ of exact exchange, in one snapshot of PET-MAD's zero-point and 300 K vibrations. The channel's edges are HSE06's at r²SCAN's lattice, with the valence edge raised as spin–orbit coupling raises r²SCAN's. The code is our DFT code, but for the channel's lattice and spin–orbit shift and the glass's ε∞, which are VASP's.", "check_against_measurements": {"summary": "This method failed its check, against internal photoemission from one group on 12 channels and photoemission from seven groups on silicon. Between channels, a change in the insulator's conduction edge over the channel's valence edge was 0.68 eV off (root mean square), where 0.5 was allowed and predicting no change gives 0.70. A change of insulator was 0.69 eV off for electrons, against 0.64, and 0.87 for holes, against 0.92. Without silica, both were about twice as far off as predicting no change. Against internal photoemission, the conduction edges of insulators other than silica lay 0.5 eV too low on silicon, on average, and 0.5 eV too high on germanium. Barriers for holes were 0.7 eV too high on average, and Al₂O₃'s and HfO₂'s on silicon 0.9 to 2.3 eV too high. Nine of the alloy channels weren't compared, SiGe among them. The channel's gap, which the barrier for electrons subtracts, is unchecked, as are the density, the permittivity and the bonds.", "properties": {}}, "caveats": ["The potential feels no long-range field, and it sets where the ions near the interface end up, and so the interface's dipole. Melting eight pairs again in r²SCAN moved their mean barriers by up to 0.7 eV, and the standard errors leave that out.", "A stack has a gap if r²SCAN gives it over 0.3 eV at its one k-point. The others are averaged in, and the mean is unsound if they are the majority.", "By our own rule, a cell is partly crystallised if its cations' strongest Bragg peak is over half a perfect crystal's. Glassy ones have 0.15 to 0.4 of it, and some lie between.", "The hybrid's gaps of these glasses can miss those of real films by about 2 eV either way. Silica's is 9.9 eV against a measured 8.9 (Afanas'ev and Stesmans, 2000)."], "this_stack": {"electron_barrier_ev": 1.504, "hole_barrier_ev": 3.227, "r2scan_gap_at_one_k_point_ev": 0.849}, "mean_of_all_stacks": {"electron_barrier_ev": 1.644, "hole_barrier_ev": 3.087, "percent_with_a_gap": 100.0}, "partly_crystallised": false, "strongest_bragg_peak_of_the_cations": 0.228, "mean_atom_of_the_channel_faces": {"bonds_to_insulator_anions": 2.062, "bonds_to_insulator_cations": 0.0, "bonds_along_the_face": 0.0, "share_with_under_four_bonds": 0.0}, "largest_force_left_ev_angstrom": 0.084, "quench_ps": 14.7, "structure_from_learned_potential": {"lattice_angstrom": [[11.361, 0.0, 0.0], [0.0, 11.361, 0.0], [0.0, 0.0, 31.132]], "sites_fractional": [["Ge", 0.024, 0.018, 0.452], ["Ge", 0.224, 0.2335, 0.4567], ["Ge", 0.0215, 0.5326, 0.4617], ["Ge", 0.2337, 0.7491, 0.4653], ["Ge", 0.5133, 0.0159, 0.4498], ["Ge", 0.7291, 0.209, 0.4558], ["Ge", 0.5414, 0.5065, 0.4643], ["Ge", 0.7361, 0.7322, 0.4611], ["Ge", 0.1197, 0.3818, 0.4142], ["Ge", 0.3735, 0.1346, 0.4096], ["Ge", 0.1363, 0.8766, 0.4103], ["Ge", 0.3802, 0.6217, 0.422], ["Ge", 0.6359, 0.3713, 0.4128], ["Ge", 0.8749, 0.1179, 0.4086], ["Ge", 0.6292, 0.8698, 0.4115], ["Ge", 0.8777, 0.6292, 0.4136], ["Ge", 0.9982, 0.2539, 0.3665], ["Ge", 0.2551, 0.0032, 0.3647], ["Ge", 0.0021, 0.753, 0.3667], ["Ge", 0.2536, 0.5031, 0.3696], ["Ge", 0.5027, 0.2568, 0.3658], ["Ge", 0.7498, 0.9946, 0.3645], ["Ge", 0.4966, 0.7453, 0.3688], ["Ge", 0.7559, 0.5012, 0.3668], ["Ge", 0.125, 0.125, 0.3193], ["Ge", 0.375, 0.375, 0.3193], ["Ge", 0.125, 0.625, 0.3193], ["Ge", 0.375, 0.875, 0.3193], ["Ge", 0.625, 0.125, 0.3193], ["Ge", 0.875, 0.375, 0.3193], ["Ge", 0.625, 0.625, 0.3193], ["Ge", 0.875, 0.875, 0.3193], ["Ge", 0.0, 0.0, 0.2737], ["Ge", 0.25, 0.25, 0.2737], ["Ge", 0.0, 0.5, 0.2737], ["Ge", 0.25, 0.75, 0.2737], ["Ge", 0.5, 0.0, 0.2737], ["Ge", 0.75, 0.25, 0.2737], ["Ge", 0.5, 0.5, 0.2737], ["Ge", 0.75, 0.75, 0.2737], ["Ge", 0.125, 0.375, 0.2281], ["Ge", 0.375, 0.125, 0.2281], ["Ge", 0.125, 0.875, 0.2281], ["Ge", 0.375, 0.625, 0.2281], ["Ge", 0.625, 0.375, 0.2281], ["Ge", 0.875, 0.125, 0.2281], ["Ge", 0.625, 0.875, 0.2281], ["Ge", 0.875, 0.625, 0.2281], ["Ge", 0.0, 0.25, 0.1825], ["Ge", 0.25, 0.0, 0.1825], ["Ge", 0.0, 0.75, 0.1825], ["Ge", 0.25, 0.5, 0.1825], ["Ge", 0.5, 0.25, 0.1825], ["Ge", 0.75, 0.0, 0.1825], ["Ge", 0.5, 0.75, 0.1825], ["Ge", 0.75, 0.5, 0.1825], ["Ge", 0.125, 0.125, 0.1368], ["Ge", 0.375, 0.375, 0.1368], ["Ge", 0.125, 0.625, 0.1368], ["Ge", 0.375, 0.875, 0.1368], ["Ge", 0.625, 0.125, 0.1368], ["Ge", 0.875, 0.375, 0.1368], ["Ge", 0.625, 0.625, 0.1368], ["Ge", 0.875, 0.875, 0.1368], ["Ge", 0.0004, 0.9975, 0.0907], ["Ge", 0.2546, 0.2438, 0.0905], ["Ge", 0.0078, 0.4939, 0.0926], ["Ge", 0.2544, 0.7468, 0.093], ["Ge", 0.5017, 0.9958, 0.09], ["Ge", 0.7458, 0.2527, 0.092], ["Ge", 0.4993, 0.5, 0.0892], ["Ge", 0.7512, 0.7478, 0.0903], ["Ge", 0.129, 0.3649, 0.0462], ["Ge", 0.3751, 0.1186, 0.0441], ["Ge", 0.1321, 0.8703, 0.0489], ["Ge", 0.371, 0.624, 0.0445], ["Ge", 0.6281, 0.3781, 0.0435], ["Ge", 0.8683, 0.1236, 0.0488], ["Ge", 0.6238, 0.8682, 0.0431], ["Ge", 0.8911, 0.6274, 0.05], ["Ge", 0.9789, 0.2595, 0.0047], ["Ge", 0.2649, 0.9728, 0.0], ["Ge", 0.0304, 0.7344, 0.0008], ["Ge", 0.2213, 0.5171, 0.0017], ["Ge", 0.5179, 0.2289, 0.0014], ["Ge", 0.7256, 0.024, 0.0021], ["Ge", 0.4785, 0.7621, 0.9972], ["Ge", 0.7915, 0.4805, 0.0062], ["Ti", 0.8183, 0.1877, 0.5593], ["O", 0.255, 0.4185, 0.6513], ["O", 0.1589, 0.7025, 0.8763], ["O", 0.1877, 0.6786, 0.6353], ["O", 0.7061, 0.5312, 0.7604], ["O", 0.8184, 0.7937, 0.914], ["O", 0.7244, 0.9461, 0.777], ["O", 0.5262, 0.7104, 0.9469], ["Ti", 0.298, 0.9706, 0.832], ["O", 0.6427, 0.1404, 0.8182], ["Ti", 0.7983, 0.8719, 0.7343], ["O", 0.8768, 0.3638, 0.9833], ["O", 0.849, 0.5165, 0.6021], ["O", 0.8289, 0.3017, 0.8424], ["O", 0.274, 0.086, 0.5448], ["Ti", 0.0831, 0.1026, 0.9136], ["O", 0.2645, 0.3394, 0.7988], ["O", 0.4111, 0.4607, 0.743], ["O", 0.6213, 0.1932, 0.6579], ["O", 0.8239, 0.7162, 0.7512], ["O", 0.1125, 0.7543, 0.9506], ["O", 0.2432, 0.5867, 0.8033], ["O", 0.187, 0.2468, 0.6062], ["Ti", 0.6576, 0.8214, 0.6427], ["O", 0.4367, 0.2729, 0.9538], ["Ti", 0.2603, 0.4782, 0.7634], ["O", 0.779, 0.3479, 0.6681], ["O", 0.2917, 0.8783, 0.5953], ["O", 0.257, 0.5312, 0.9474], ["O", 0.7939, 0.1431, 0.7051], ["Ti", 0.1187, 0.5866, 0.9178], ["O", 0.8255, 0.8399, 0.5964], ["Ti", 0.3529, 0.9507, 0.54], ["O", 0.9846, 0.9398, 0.9181], ["O", 0.4463, 0.07, 0.651], ["O", 0.1514, 0.9857, 0.8687], ["O", 0.4883, 0.9903, 0.5675], ["O", 0.6244, 0.8256, 0.7073], ["O", 0.9159, 0.1308, 0.8022], ["O", 0.7851, 0.9878, 0.9496], ["Ti", 0.7226, 0.5163, 0.64], ["O", 0.1977, 0.9931, 0.9491], ["O", 0.4102, 0.5947, 0.635], ["O", 0.0742, 0.5757, 0.9909], ["O", 0.1181, 0.1282, 0.4738], ["O", 0.5874, 0.3851, 0.8087], ["O", 0.929, 0.3004, 0.5708], ["O", 0.6561, 0.2117, 0.57], ["O", 0.5038, 0.4644, 0.9249], ["O", 0.8698, 0.033, 0.5629], ["Ti", 0.1768, 0.863, 0.9068], ["Ti", 0.5762, 0.4265, 0.7502], ["O", 0.7456, 0.5682, 0.9623], ["O", 0.1243, 0.6419, 0.4775], ["O", 0.971, 0.9392, 0.4954], ["P", 0.878, 0.8907, 0.9405], ["O", 0.143, 0.388, 0.7367], ["O", 0.4452, 0.2166, 0.58], ["P", 0.8154, 0.5846, 0.7393], ["O", 0.3734, 0.4136, 0.5733], ["O", 0.9266, 0.5215, 0.7554], ["Ti", 0.5618, 0.0944, 0.6019], ["Ti", 0.5755, 0.0055, 0.7926], ["O", 0.6338, 0.6254, 0.4802], ["O", 0.2492, 0.097, 0.7957], ["O", 0.0008, 0.9797, 0.6481], ["Ti", 0.2974, 0.5291, 0.602], ["Ti", 0.5374, 0.3564, 0.5651], ["O", 0.3737, 0.8705, 0.9828], ["O", 0.403, 0.8699, 0.7077], ["O", 0.6744, 0.6656, 0.6323], ["O", 0.2459, 0.8222, 0.5171], ["Ti", 0.4905, 0.1675, 0.7033], ["Ti", 0.2908, 0.7096, 0.8391], ["O", 0.5239, 0.0595, 0.7413], ["Ti", 0.3721, 0.9257, 0.6497], ["O", 0.8245, 0.1596, 0.6278], ["O", 0.1468, 0.4606, 0.8808], ["P", 0.5041, 0.8079, 0.7307], ["O", 0.7956, 0.7815, 0.5098], ["O", 0.092, 0.1176, 0.7284], ["Ti", 0.1864, 0.7623, 0.5744], ["Ti", 0.0007, 0.4193, 0.7137], ["O", 0.3188, 0.8503, 0.8826], ["P", 0.1473, 0.6596, 0.6827], ["O", 0.6215, 0.1261, 0.9817], ["O", 0.8114, 0.5665, 0.6907], ["O", 0.1828, 0.2093, 0.8943], ["O", 0.6712, 0.9868, 0.6189], ["O", 0.0514, 0.5668, 0.684], ["O", 0.2529, 0.6255, 0.5587], ["Ti", 0.433, 0.5619, 0.6907], ["O", 0.104, 0.7781, 0.701], ["O", 0.5736, 0.4912, 0.6891], ["Ti", 0.6624, 0.2795, 0.8399], ["O", 0.9542, 0.5765, 0.9114], ["O", 0.2288, 0.9703, 0.6741], ["O", 0.7973, 0.8895, 0.6744], ["O", 0.4286, 0.6446, 0.8601], ["Ti", 0.2041, 0.3325, 0.8571], ["O", 0.045, 0.3333, 0.6602], ["O", 0.9067, 0.8388, 0.9856], ["O", 0.0516, 0.2899, 0.8285], ["O", 0.8093, 0.2325, 0.503], ["O", 0.1143, 0.452, 0.5954], ["O", 0.5811, 0.2795, 0.8931], ["Ti", 0.8488, 0.9769, 0.6248], ["P", 0.9389, 0.2219, 0.8384], ["Ti", 0.5326, 0.6119, 0.9008], ["O", 0.9656, 0.4946, 0.5125], ["O", 0.578, 0.2818, 0.7315], ["O", 0.2777, 0.8343, 0.8028], ["O", 0.6808, 0.6034, 0.8786], ["O", 0.4238, 0.9415, 0.4867], ["O", 0.9517, 0.1545, 0.8808], ["P", 0.756, 0.2175, 0.6656], ["O", 0.3392, 0.2086, 0.7201], ["P", 0.4699, 0.3384, 0.9112], ["O", 0.2533, 0.6076, 0.7097], ["Ti", 0.2955, 0.2385, 0.5597], ["O", 0.3685, 0.3384, 0.8803], ["Ti", 0.9309, 0.1332, 0.7428], ["Ti", 0.9011, 0.8659, 0.5416], ["Ti", 0.8068, 0.6287, 0.9138], ["O", 0.9394, 0.9569, 0.735], ["O", 0.0376, 0.1713, 0.9642], ["O", 0.9349, 0.2914, 0.7383], ["Ti", 0.0848, 0.9492, 0.6945], ["Ti", 0.2187, 0.2058, 0.7569], ["O", 0.6156, 0.1132, 0.4754], ["O", 0.5447, 0.4173, 0.5111], ["O", 0.6156, 0.4384, 0.6028], ["O", 0.5024, 0.8317, 0.6355], ["P", 0.1481, 0.3573, 0.631], ["O", 0.5176, 0.8441, 0.7771], ["O", 0.0349, 0.7882, 0.5623], ["O", 0.4521, 0.005, 0.8326], ["O", 0.2718, 0.2972, 0.5054], ["Ti", 0.9588, 0.4519, 0.5688], ["O", 0.4795, 0.6756, 0.7295]]}, "structure_after_r2scan": {"lattice_angstrom": [[11.361, 0.0, 0.0], [0.0, 11.361, 0.0], [0.0, 0.0, 31.132]], "sites_fractional": [["Ge", 0.0235, 0.0195, 0.449], ["Ge", 0.223, 0.2355, 0.4533], ["Ge", 0.0161, 0.5311, 0.4577], ["Ge", 0.2281, 0.7457, 0.462], ["Ge", 0.5092, 0.0161, 0.4471], ["Ge", 0.7235, 0.21, 0.4527], ["Ge", 0.5382, 0.508, 0.4613], ["Ge", 0.7319, 0.7325, 0.4567], ["Ge", 0.1187, 0.3826, 0.4122], ["Ge", 0.3712, 0.1345, 0.408], ["Ge", 0.1348, 0.8768, 0.4086], ["Ge", 0.3774, 0.6221, 0.4212], ["Ge", 0.6323, 0.3727, 0.4112], ["Ge", 0.8713, 0.1181, 0.4077], ["Ge", 0.6253, 0.8712, 0.4097], ["Ge", 0.8745, 0.6295, 0.4113], ["Ge", 0.9971, 0.2525, 0.3655], ["Ge", 0.2543, 0.0024, 0.3632], ["Ge", 0.0014, 0.7528, 0.3652], ["Ge", 0.253, 0.5033, 0.368], ["Ge", 0.5015, 0.2558, 0.3644], ["Ge", 0.7487, 0.9941, 0.3632], ["Ge", 0.4951, 0.7443, 0.3674], ["Ge", 0.7541, 0.5003, 0.3651], ["Ge", 0.125, 0.125, 0.3193], ["Ge", 0.375, 0.375, 0.3193], ["Ge", 0.125, 0.625, 0.3193], ["Ge", 0.375, 0.875, 0.3193], ["Ge", 0.625, 0.125, 0.3193], ["Ge", 0.875, 0.375, 0.3193], ["Ge", 0.625, 0.625, 0.3193], ["Ge", 0.875, 0.875, 0.3193], ["Ge", 0.0, 0.0, 0.2737], ["Ge", 0.25, 0.25, 0.2737], ["Ge", 0.0, 0.5, 0.2737], ["Ge", 0.25, 0.75, 0.2737], ["Ge", 0.5, 0.0, 0.2737], ["Ge", 0.75, 0.25, 0.2737], ["Ge", 0.5, 0.5, 0.2737], ["Ge", 0.75, 0.75, 0.2737], ["Ge", 0.125, 0.375, 0.2281], ["Ge", 0.375, 0.125, 0.2281], ["Ge", 0.125, 0.875, 0.2281], ["Ge", 0.375, 0.625, 0.2281], ["Ge", 0.625, 0.375, 0.2281], ["Ge", 0.875, 0.125, 0.2281], ["Ge", 0.625, 0.875, 0.2281], ["Ge", 0.875, 0.625, 0.2281], ["Ge", 0.0, 0.25, 0.1825], ["Ge", 0.25, 0.0, 0.1825], ["Ge", 0.0, 0.75, 0.1825], ["Ge", 0.25, 0.5, 0.1825], ["Ge", 0.5, 0.25, 0.1825], ["Ge", 0.75, 0.0, 0.1825], ["Ge", 0.5, 0.75, 0.1825], ["Ge", 0.75, 0.5, 0.1825], ["Ge", 0.125, 0.125, 0.1368], ["Ge", 0.375, 0.375, 0.1368], ["Ge", 0.125, 0.625, 0.1368], ["Ge", 0.375, 0.875, 0.1368], ["Ge", 0.625, 0.125, 0.1368], ["Ge", 0.875, 0.375, 0.1368], ["Ge", 0.625, 0.625, 0.1368], ["Ge", 0.875, 0.875, 0.1368], ["Ge", 0.998, 0.0001, 0.0908], ["Ge", 0.2512, 0.2475, 0.0903], ["Ge", 0.0047, 0.4979, 0.0922], ["Ge", 0.2522, 0.75, 0.0924], ["Ge", 0.4992, 0.9985, 0.0895], ["Ge", 0.7438, 0.2545, 0.0918], ["Ge", 0.4974, 0.502, 0.0891], ["Ge", 0.7496, 0.7497, 0.09], ["Ge", 0.126, 0.37, 0.0449], ["Ge", 0.3727, 0.1239, 0.0428], ["Ge", 0.1298, 0.8753, 0.0478], ["Ge", 0.3689, 0.6272, 0.043], ["Ge", 0.6266, 0.3823, 0.0425], ["Ge", 0.8669, 0.127, 0.0478], ["Ge", 0.6222, 0.8722, 0.0419], ["Ge", 0.8902, 0.6325, 0.0484], ["Ge", 0.9736, 0.2665, 0.0042], ["Ge", 0.2635, 0.9777, 0.9991], ["Ge", 0.0301, 0.7402, 0.9998], ["Ge", 0.218, 0.5219, 0.9998], ["Ge", 0.5156, 0.2347, 0.0003], ["Ge", 0.7218, 0.0304, 0.0015], ["Ge", 0.4742, 0.7692, 0.9965], ["Ge", 0.7891, 0.4864, 0.0055], ["Ti", 0.8095, 0.1874, 0.5562], ["O", 0.2402, 0.4199, 0.6464], ["O", 0.1569, 0.7128, 0.8745], ["O", 0.1846, 0.6827, 0.6315], ["O", 0.703, 0.5339, 0.7574], ["O", 0.8157, 0.8009, 0.9125], ["O", 0.715, 0.9513, 0.7741], ["O", 0.5233, 0.7171, 0.946], ["Ti", 0.2904, 0.9811, 0.8307], ["O", 0.6384, 0.1498, 0.8139], ["Ti", 0.7887, 0.8804, 0.7305], ["O", 0.875, 0.372, 0.9817], ["O", 0.8331, 0.5216, 0.5972], ["O", 0.8239, 0.3103, 0.8394], ["O", 0.2661, 0.0872, 0.54], ["Ti", 0.0758, 0.1121, 0.9123], ["O", 0.2585, 0.3499, 0.7961], ["O", 0.4058, 0.4678, 0.7392], ["O", 0.6114, 0.1862, 0.6545], ["O", 0.8127, 0.7207, 0.7421], ["O", 0.1114, 0.7623, 0.9487], ["O", 0.2435, 0.5999, 0.7993], ["O", 0.1695, 0.2518, 0.6008], ["Ti", 0.6397, 0.8253, 0.6423], ["O", 0.4354, 0.2801, 0.9519], ["Ti", 0.2551, 0.4867, 0.761], ["O", 0.7629, 0.3464, 0.6608], ["O", 0.2802, 0.8823, 0.5917], ["O", 0.2521, 0.5349, 0.945], ["O", 0.7843, 0.1487, 0.7022], ["Ti", 0.1149, 0.5968, 0.9166], ["O", 0.8344, 0.8369, 0.5923], ["Ti", 0.3448, 0.9509, 0.5363], ["O", 0.9814, 0.9471, 0.9175], ["O", 0.4357, 0.0709, 0.6481], ["O", 0.1467, 0.9952, 0.8677], ["O", 0.4774, 0.9906, 0.565], ["O", 0.6092, 0.8459, 0.7051], ["O", 0.9101, 0.141, 0.7986], ["O", 0.7826, 0.9937, 0.949], ["Ti", 0.7132, 0.5156, 0.6374], ["O", 0.1959, 0.0035, 0.948], ["O", 0.4052, 0.5914, 0.6318], ["O", 0.0716, 0.5823, 0.9872], ["O", 0.113, 0.1345, 0.4693], ["O", 0.5803, 0.3906, 0.8053], ["O", 0.9163, 0.3037, 0.5682], ["O", 0.6467, 0.2107, 0.5668], ["O", 0.5, 0.4723, 0.922], ["O", 0.8612, 0.0325, 0.5584], ["Ti", 0.1755, 0.8739, 0.9062], ["Ti", 0.5704, 0.4299, 0.7466], ["O", 0.7449, 0.5744, 0.9608], ["O", 0.1168, 0.6415, 0.4736], ["O", 0.9801, 0.9403, 0.4938], ["P", 0.875, 0.8966, 0.9399], ["O", 0.1359, 0.3987, 0.7334], ["O", 0.4364, 0.2155, 0.577], ["P", 0.8121, 0.586, 0.736], ["O", 0.365, 0.4118, 0.5699], ["O", 0.9259, 0.5341, 0.7549], ["Ti", 0.553, 0.0941, 0.5989], ["Ti", 0.5679, 0.0133, 0.7908], ["O", 0.6307, 0.6265, 0.4766], ["O", 0.2389, 0.108, 0.794], ["O", 0.9925, 0.9812, 0.6447], ["Ti", 0.2911, 0.528, 0.599], ["Ti", 0.5284, 0.3564, 0.5621], ["O", 0.3677, 0.8736, 0.9798], ["O", 0.3864, 0.8774, 0.706], ["O", 0.6696, 0.6697, 0.6346], ["O", 0.2426, 0.8194, 0.5135], ["Ti", 0.4786, 0.1699, 0.7004], ["Ti", 0.2862, 0.7209, 0.8373], ["O", 0.5138, 0.0656, 0.7393], ["Ti", 0.3561, 0.9301, 0.6468], ["O", 0.8135, 0.1551, 0.6243], ["O", 0.145, 0.4738, 0.8766], ["P", 0.4905, 0.8199, 0.7287], ["O", 0.793, 0.788, 0.5045], ["O", 0.0827, 0.1279, 0.7254], ["Ti", 0.1818, 0.76, 0.5705], ["Ti", 0.9924, 0.4321, 0.7106], ["O", 0.3163, 0.8627, 0.8803], ["P", 0.1449, 0.6668, 0.6789], ["O", 0.6185, 0.1316, 0.9802], ["O", 0.8172, 0.5482, 0.6886], ["O", 0.1729, 0.221, 0.8923], ["O", 0.6616, 0.9779, 0.6125], ["O", 0.0477, 0.5759, 0.6806], ["O", 0.2507, 0.6234, 0.5551], ["Ti", 0.4308, 0.571, 0.6881], ["O", 0.1024, 0.7864, 0.6965], ["O", 0.5709, 0.4982, 0.6868], ["Ti", 0.6573, 0.2875, 0.837], ["O", 0.9515, 0.5852, 0.9085], ["O", 0.2177, 0.9847, 0.6704], ["O", 0.7854, 0.8945, 0.6705], ["O", 0.4244, 0.6567, 0.8586], ["Ti", 0.1994, 0.343, 0.8551], ["O", 0.0305, 0.3411, 0.6565], ["O", 0.9045, 0.8422, 0.9842], ["O", 0.0463, 0.2984, 0.825], ["O", 0.8022, 0.2335, 0.5003], ["O", 0.0987, 0.4574, 0.5908], ["O", 0.5762, 0.2874, 0.89], ["Ti", 0.8413, 0.973, 0.6199], ["P", 0.9339, 0.2303, 0.8354], ["Ti", 0.5286, 0.6217, 0.8995], ["O", 0.9533, 0.4934, 0.5079], ["O", 0.5686, 0.2872, 0.7261], ["O", 0.2679, 0.8469, 0.801], ["O", 0.6767, 0.6115, 0.877], ["O", 0.4186, 0.9413, 0.4837], ["O", 0.947, 0.1605, 0.8771], ["P", 0.7451, 0.2158, 0.6614], ["O", 0.3288, 0.2152, 0.7175], ["P", 0.4657, 0.3458, 0.9093], ["O", 0.2506, 0.6157, 0.7055], ["Ti", 0.2861, 0.2384, 0.5564], ["O", 0.3637, 0.3449, 0.8784], ["Ti", 0.9225, 0.1442, 0.7392], ["Ti", 0.9008, 0.8656, 0.5369], ["Ti", 0.803, 0.6356, 0.9124], ["O", 0.93, 0.965, 0.731], ["O", 0.0281, 0.1803, 0.9621], ["O", 0.9236, 0.3024, 0.7337], ["Ti", 0.0746, 0.9559, 0.6914], ["Ti", 0.2087, 0.2155, 0.7549], ["O", 0.6097, 0.1152, 0.4724], ["O", 0.5389, 0.4175, 0.5081], ["O", 0.604, 0.4411, 0.6001], ["O", 0.4852, 0.8291, 0.6344], ["P", 0.1316, 0.3619, 0.6261], ["O", 0.5037, 0.8538, 0.7753], ["O", 0.0321, 0.7787, 0.5565], ["O", 0.4448, 0.0176, 0.8305], ["O", 0.2702, 0.2989, 0.5023], ["Ti", 0.944, 0.4557, 0.5644], ["O", 0.4767, 0.6859, 0.7263]]}, "definitions": "The barrier for holes is the channel's valence edge less the insulator's, and that for electrons is the insulator's conduction edge less the channel's. By our own rule, the glass's valence edge passes over one filled level for every 20 anions, which in oxides usually puts it 0.2 to 0.7 eV under the highest, and with nitrogen can put it further. Its conduction edge passes over up to as many empty levels that are spread over fewer than ten atoms.", "run_times": ["r²SCAN and HSE06 on the channel's crystal in our DFT code (8 atoms): 44 s on 16 vCPUs (Intel Xeon).", "melt, quench and vibrations of the glass with PET-MAD, 6 runs (93 atoms): 1,684 to 2,780 s each on 4 vCPUs (AMD EPYC).", "r²SCAN relaxation of the glass in our DFT code, 6 runs (93 atoms): 206 to 872 s each on 16 vCPUs (AMD EPYC, Intel Xeon).", "levels of the glass in our DFT code, once with HSE06 and twice with dielectric-dependent PBE0, 6 runs (93 atoms): 233 to 575 s each on 16 vCPUs (AMD EPYC, Intel Xeon).", "melt and quench of the insulator on the channel with PET-MAD, 10 runs (228 atoms): 474 to 2,053 s each on 16 vCPUs (AMD EPYC, Intel Xeon).", "r²SCAN relaxation of the stack in our DFT code, 10 runs (228 atoms): 266 to 1,125 s each on 16 vCPUs (AMD EPYC, Intel Xeon)."]}